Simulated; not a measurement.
{"formula": "RbNaAl2Si2", "space_group": "P4mm", "property": "relaxed structure and formation energy", "method": {"name": "r²SCAN", "program": "dft", "known_error": "On alloys and other crystals with few anions or none in our tests, it missed measured formation enthalpies by 0.05 eV per atom and volumes by 1.5% on average. Its competing phases and elements may have used any of our builds. Put on one zero, their energies agreed within 0.13 meV per atom in nine of ten, but about one magnetic run in fifty ended in another state."}, "notes": ["A learned potential took the relaxation's first steps, and DFT finished it. No distortion of lower symmetry was looked for, except any that an order of spins or orbitals brings, so the crystal may be unstable against one.", "The hull is built from a list of measured and predicted phases of these elements, in the same method. Most of those were relaxed by a learned potential and then loosely by DFT, which in a few left the potential's cell as it was.", "The states at the Fermi level are averaged over about 0.1 eV.", "A label such as Si1 counts that element's sites, in the structure's order.", "Our list of phases has no other structure of this formula, so none was compared."], "structure": {"cell": {"a": 4.167, "c": 8.692}, "sites": [["Rb", "1a", 0, 0, 0], ["Na", "1b", 0.5, 0.5, 0.3405], ["Al", "2c", 0.5, 0, 0.6226], ["Si", "1a", 0, 0, 0.4444], ["Si", "1b", 0.5, 0.5, 0.7919]], "relaxed_in": "r²SCAN", "before_relaxation": {"source": "a calculated one from the Open Quantum Materials Database", "space_group": "P4mm", "cell": {"a": 4.194, "c": 8.495}, "sites": [["Rb", "1a", 0, 0, 0], ["Na", "1b", 0.5, 0.5, 0.3308], ["Al", "2c", 0.5, 0, 0.6211], ["Si", "1a", 0, 0, 0.4386], ["Si", "1b", 0.5, 0.5, 0.7953]]}}, "values": {"formation_energy_eV_per_atom": -0.117, "energy_above_hull_meV_per_atom": 14, "cohesive_energy_eV_per_atom": 3.17, "band_gap_eV": 0.0, "states_at_fermi_level_per_eV_per_atom": 0.16, "unenhanced_sommerfeld_coefficient_mJ_per_K2_per_mol_of_atoms": 0.38, "density_g_per_cm3": 2.4, "volume_Å3_per_atom": 25.15, "magnetic_order": "none", "dimensions_of_bonding": 3, "is_polar": true, "nearest_neighbours_Å": {"Al–Si": 2.55, "Na–Si": 3.08, "Rb–Si": 3.46}, "neighbours": {"Rb": "5 Si (4 at 3.46 and 1 at 3.86 Å), 4 Al at 3.89 Å, 4 Rb at 4.17 Å and 4 Na at 4.18 Å", "Na": "4 Si at 3.08 Å, 4 Al at 3.22 Å, 4 Na at 4.17 Å and 4 Rb at 4.18 Å [1 more Si at 3.92 Å]", "Al": "4 Si (2 at 2.55 and 2 at 2.60 Å), 4 Al at 2.95 Å and 2 Na at 3.22 Å", "Si1": "4 Al at 2.60 Å, 4 Na at 3.08 Å and 1 Rb at 3.86 Å", "Si2": "4 Al at 2.55 Å and 4 Rb at 3.46 Å"}, "lowest_mixture_of_other_formulas": [{"formula": "NaAlSi", "space_group": "P4/nmm", "share_of_atoms": 0.5, "formation_energy_eV_per_atom": -0.148, "structure_is_from": "the Materials Project"}, {"formula": "RbAlSi", "space_group": "P4/nmm", "share_of_atoms": 0.5, "formation_energy_eV_per_atom": -0.115, "structure_is_by_analogy": true}], "energy_above_that_mixture_meV_per_atom": 14}, "notes_on_the_results": {"notes": ["The formation energy is relative to bcc Rb, bcc Na, fcc Al and diamond Si.", "No moments survive from a start with parallel spins.", "It has no gap, as the valence and conduction bands overlap, by at least 0.24 eV."]}, "run_times": {"relaxation_and_ground_state": ["The learned potential PET-MAD, first guess at the structure, which DFT may not use (6 atoms): 12 s on 4 vCPUs (Intel Xeon).", "r²SCAN single point, 4 runs (6 atoms): from 5 s (64 k-points, spin-polarised) to 12 s (576 k-points) on 4 vCPUs, summing to 29 s.", "r²SCAN relaxation (6 atoms, 294 k-points, 6 steps): 10 s on 4 vCPUs (AMD EPYC).", "r²SCAN single point with band energies, 3 runs (6 atoms, 294 k-points): from 8 s (bands at 17 k-points) to 14 s (bands at 148 k-points) on 4 vCPUs (Intel Xeon), summing to 31 s.", "r²SCAN single point with band energies (6 atoms, 294 k-points, bands at 469 k-points): 13 s on 16 vCPUs (Intel Xeon).", "Together these used 8.9 vCPU-minutes."]}}